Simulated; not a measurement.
{"formula": "MnPS3", "space_group": "C2/m", "property": "Bader charges", "method": {"name": "r²SCAN+rVV10, with Bader's analysis of the density", "program": "our DFT code", "known_error": "In our tests on over 100 crystals, our DFT code's and VASP's mean charges of an element differed by 0.01 e in the median, and by about 0.3 e at most, in perchlorates, where our DFT code's match a calculation with all the electrons."}, "notes": ["A Bader charge is not an oxidation state: in a salt it's usually smaller, and in an alloy it also counts how the atoms share the space.", "Our own script averages the atoms' charges, and gives any maximum of the density on a bond between two like atoms of a non-metal or metalloid to those atoms.", "The remaining notes are on the crystal's structure and ground state.", "Without a U, the gap in r²SCAN+rVV10 of a compound with moments on an open d shell can be several times too narrow.", "r²SCAN+rVV10 can choose the wrong magnetic order, or give one to a crystal that really has none."], "structure": {"cell": {"a": 6.03, "b": 10.449, "c": 6.781, "beta": 107.02}, "sites": [["Mn", "4g", 0, 0.1673, 0], ["P", "4i", 0.4438, 0, 0.8305], ["S", "4i", 0.2558, 0, 0.248], ["S", "8j", 0.2449, 0.3373, 0.2497]], "relaxed_in": "r²SCAN+rVV10", "starting_structure": "a calculated one from the Materials Project"}, "values": {"mean_charges_e": {"Mn": 1.26, "P": 1.29, "S": -0.85}, "mean_basin_volumes_Å3": {"Mn": 11.6, "P": 10.7, "S": 26.6}}, "ground_state": {"method": "r²SCAN+rVV10", "program": "our DFT code", "energy_above_hull_meV_per_atom": 0, "magnetic_order": "antiferromagnetic"}, "run_times": {"this_property": ["Our DFT code, r²SCAN+rVV10 single point with Bader charges (10 atoms, 180 k-points, spin-polarised): 12 s on 16 vCPUs (AMD EPYC)."]}}